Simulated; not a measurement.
{"formula": "BaMg5Pd2", "space_group": "Immm", "property": "orbital make-up of the electronic states", "method": {"name": "r²SCAN, with Löwdin's projections of the states", "program": "our DFT code", "known_error": "In our tests on 61 crystals, our DFT code and VASP agreed within 0.05 eV on a centre and 1 point on a share nine times in ten, but another choice of orbitals often changes a share by 10 to 60% of itself, and typically moves a centre by 0.1 eV, or by 0.3 for an early metal's d and 0.7 for a metal's p."}, "notes": ["Our DFT code projects the states on free atoms' orbitals, made orthogonal by Löwdin's method, and our own script averages over energy, so counts and shares are approximate.", "A shell's centre is the mean energy of the middle 80% of its filled states, over all its element's atoms, and its marks are the means around their 10% and 90% points. Its count includes its share of the bonds, so a formally empty shell has one too.", "Energies are from the Fermi level, and states are counted down to −12 eV, or −17 for Ba 5p. A shell may have gaps between its marks, so its centre is a mean and needn't be a level. Weight in a distant band can pull a mark far out, and the centre too.", "Densities of states are of both spins, and are converged to about 5%, except beside narrow peaks and in dips. Those at the Fermi level are averaged over about 0.1 eV, so beside a steep edge they take in its tail.", "The empty d shell of Ba is projected on for the shares, and not for the counts.", "The d shell of Ba is wide enough to take in part of the neighbours' states, so its weight at the Fermi level can be too high.", "These states are calculated without spin–orbit coupling, which would split Ba 5p."], "caution": "Some of these results are doubtful; see the notes after them.", "values": {"filled_shells": {"Ba 5p": {"electrons_per_atom": 6.0, "centre_eV": -13.88, "lower_mark_eV": -14.0, "upper_mark_eV": -13.8}, "Pd 4d": {"electrons_per_atom": 9.7, "centre_eV": -3.22, "lower_mark_eV": -3.7, "upper_mark_eV": -2.6}}, "states_at_the_fermi_level_per_eV_per_atom": 0.55, "mean_states_per_eV_per_atom_in_ranges_from_the_fermi_level": {"−1.5 to 0 eV": 0.39, "−0.3 to 0 eV": 0.44, "0 to 0.3 eV": 0.59, "0 to 1.5 eV": 0.5}, "shares_at_the_fermi_level_percent": {"Ba 5d": 25, "Pd 4d": 6, "the rest": 70}, "states_at_the_fermi_level_per_eV_per_atom_of_its_element": {"Ba 5d": 1.09, "Pd 4d": 0.12}}, "structure": {"cell": {"a": 4.392, "b": 8.201, "c": 10.62}, "sites": [["Ba", "2a", 0, 0, 0], ["Mg", "2d", 0.5, 0, 0.5], ["Mg", "8l", 0, 0.1831, 0.3336], ["Pd", "4j", 0.5, 0, 0.2551]], "relaxed_in": "r²SCAN", "starting_structure": "a calculated one from the Alexandria database"}, "ground_state": {"method": "r²SCAN", "program": "our DFT code", "energy_above_hull_meV_per_atom": 10, "magnetic_order": "none"}, "notes_on_the_results": {"notes": ["Within 1.5 eV of the Fermi level the density of states, per eV and atom and averaged over about 0.1 eV, is highest (0.61) at +0.30 eV. Within 1.5 eV of the Fermi level it is lowest (0.30) at −0.95 eV.", "The rest of the states lies in shells that aren't named, such as most elements' outer s, or in no orbital, as between the atoms. At the Fermi level it is so large that the named shells are a poor description. Most metals' empty p shells aren't projected on, so their neighbours' counts and shares take in part of that weight."]}, "run_times": {"this_property": ["Our DFT code, r²SCAN single point with density of states, 2 runs (8 atoms, 9×9×9 k-mesh, 17×17×17 k-mesh for the density of states): 39 to 45 s each on 16 vCPUs (AMD EPYC).", "Of these, the runs added for the analysis of the shells (methods run: r²SCAN) used 10 vCPU-minutes.", "Of these, the runs added for the analysis of the Fermi level (methods run: r²SCAN) used 12 vCPU-minutes.", "A calculation may also rest on runs that weren't added for it."]}}